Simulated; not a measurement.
{"formula": "MoCrPt14", "space_group": "P4/mmm", "property": "Bader charges", "method": {"name": "r²SCAN, with Bader's analysis of the density", "program": "our DFT code", "known_error": "In our tests on over 100 crystals, our DFT code's and VASP's mean charges of an element differed by 0.01 e in the median, and by about 0.3 e at most, in perchlorates, where our DFT code's match a calculation with all the electrons."}, "notes": ["Sites are numbered by element in the order of the structure's list, and are given only where an element's atoms differ by 0.05 e or more.", "A Bader charge is not an oxidation state: in a salt it's usually smaller, and in an alloy it also counts how the atoms share the space.", "Our own script averages the atoms' charges, and gives any maximum of the density on a bond between two like atoms of a non-metal or metalloid to those atoms.", "Electrons between the atoms, as in an electride, count as an atom's unless the density has a maximum there.", "The values leave out spin–orbit coupling.", "The remaining notes are on the crystal's structure and ground state.", "r²SCAN puts the magnetic metals Cr, Fe and Co too low in energy beside many of their compounds, so one that has been made can seem unstable, most of all where that element is among its competing phases.", "r²SCAN can give a metal moments that are too large, or that the real one lacks, and can choose the wrong order."], "caution": "The crystal's structure or ground state is in some doubt; see the notes after the results.", "structure": {"cell": {"a": 5.542, "c": 7.889}, "sites": [["Mo", "1a", 0, 0, 0], ["Cr", "1c", 0.5, 0.5, 0], ["Pt", "1b", 0, 0, 0.5], ["Pt", "1d", 0.5, 0.5, 0.5], ["Pt", "2e", 0, 0.5, 0.5], ["Pt", "2f", 0, 0.5, 0], ["Pt", "8r", 0.2497, 0.2497, 0.2415]], "relaxed_in": "r²SCAN", "starting_structure": "a calculated one from the Alexandria database"}, "values": {"mean_charges_e": {"Mo": 1.33, "Cr": 1.22, "Pt": -0.18}, "charges_of_unlike_sites_e": {"Pt1": -0.05, "Pt2": -0.11, "Pt3": -0.05, "Pt4": -0.31, "Pt5": -0.21}, "mean_basin_volumes_Å3": {"Mo": 11.8, "Cr": 9.2, "Pt": 15.8}}, "ground_state": {"method": "r²SCAN", "program": "our DFT code", "energy_above_hull_meV_per_atom": 13, "magnetic_order": "antiferromagnetic", "kind_of_order_is_decided_in_this_method": false}, "notes_on_the_results": {"notes": ["The remaining notes are on the crystal's structure and ground state.", "The magnetic order is undecided, since the lowest states are too close to rank with confidence."]}, "run_times": {"this_property": ["Our DFT code, r²SCAN single point with Bader charges (32 atoms, 432 k-points, spin-polarised): 2.1 min on 16 vCPUs (Intel Xeon)."]}}